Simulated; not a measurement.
{"formula": "In2SnSb3", "space_group": "Cc", "property": "Mössbauer parameters", "of": {"nucleus": "121Sb"}, "method": {"name": "r²SCAN+rVV10", "program": "dft", "known_error": "In our tests its isomer shifts missed 16 measured ones by 0.5 mm/s on average, and its quadrupole couplings missed 83 measured ones of various elements, three of them Sb's, by 10% in the median."}, "notes": ["The parameters are for atoms at rest. Velocities are for the γ ray of 37.13 keV. The coupling is eQVzz, for the ground level's tabulated quadrupole moment Q of −543 mb (Stone, IAEA, INDC(NDS)-0833, 2021). A site's number counts its element's sites in the structure's order.", "The isomer shift is against InSb, from the density at the nucleus by a straight line that is fitted to the measured shifts of 16 sites. In our tests that line put InSb itself at +0.47 mm/s, and not at zero. How well it ranks similar crystals hasn't been tested.", "Spin–orbit coupling is left out, which can move the gradients at and beside In, Sn and Sb. In our tests it moved some heavy elements' by next to nothing, and Bi's in Bi₂Se₃ by over half.", "Where the asymmetry is near 1, the signs and Vzz's axis say little."], "structure": {"cell": {"a": 7.862, "b": 13.83, "c": 8.484, "beta": 111.82}, "sites": [["In", "4a", 0, 0.0761, 0], ["In", "4a", 0.0091, 0.2526, 0.5049], ["Sn", "4a", -0.0073, 0.4052, 0.9844], ["Sb", "4a", 0.3892, 0.0759, 0.1161], ["Sb", "4a", 0.3956, 0.2597, 0.6456], ["Sb", "4a", 0.3841, 0.4114, 0.1364]], "relaxed_in": "r²SCAN+rVV10", "starting_structure": "a calculated one from the Alexandria database"}, "values": {"sites": {"Sb1": {"isomer_shift_mm_per_s": -0.85, "quadrupole_coupling_mm_per_s": -6.36, "Vzz_1e21_V_per_m2": 14.5, "asymmetry": 0.21, "Vzz_axis": "at 84° to its shortest bond (to In)"}, "Sb2": {"isomer_shift_mm_per_s": -0.2, "quadrupole_coupling_mm_per_s": -3.62, "Vzz_1e21_V_per_m2": 8.26, "asymmetry": 0.52, "Vzz_axis": "at 85° to its shortest bond (to In)"}, "Sb3": {"isomer_shift_mm_per_s": -0.12, "quadrupole_coupling_mm_per_s": 2.11, "Vzz_1e21_V_per_m2": -4.82, "asymmetry": 0.85, "Vzz_axis": "at 42° to its shortest bond (to In)"}}, "mean_isomer_shift_mm_per_s": -0.39}, "ground_state": {"method": "r²SCAN+rVV10", "program": "dft", "energy_above_hull_meV_per_atom": 107, "magnetic_order": "none"}, "notes_on_the_results": {"notes": ["By Löwdin's projections, Sb1's valence shell holds 1.57 s and 3.42 p electrons, of which the p orbital along the axis of Vzz holds 1.05 electrons, and the two across it 1.18 each on average; Sb2's valence shell holds 1.52 s and 3.46 p electrons, of which the p orbital along the axis of Vzz holds 1.10 electrons, and the two across it 1.18 each on average; Sb3's valence shell holds 1.52 s and 3.45 p electrons, of which the p orbital along the axis of Vzz holds 1.18 electrons, and the two across it 1.13 each on average. These counts move charge from anions to cations, so they compare only between sites with like neighbours, and to about 0.03 electron. In our tests an imbalance of under 0.2 electron followed the gradient poorly. In a few test crystals an s electron was worth about −19 mm/s of shift, and a p electron +1."]}, "run_times": {"this_property": ["r²SCAN+rVV10 single point with electric field gradients, 2 runs (12 atoms): 31 s (240 k-points) and 62 s (448 k-points) on 16 vCPUs.", "r²SCAN+rVV10 single point (12 atoms, 240 k-points): 47 s on 16 vCPUs (Intel Xeon).", "Together these used 37 vCPU-minutes."]}}